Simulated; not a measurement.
{"formula": "LiYF4", "space_group": "I4_1/a", "property": "band gap under pressure", "method": {"name": "r²SCAN, from cells of slightly less and more volume with the shape and atoms relaxed, at 0 K", "program": "dft", "known_error": "In our tests of r²SCAN on nine mostly stiff crystals without moments, the gap's dE/d ln V was on average 1.0 eV from the measured one and its dE/dP 7 meV per GPa, though a soft crystal's error per GPa can be many times that."}, "notes": ["The remaining notes are on the crystal's structure and ground state.", "The gap of a halide in r²SCAN is typically 25 to 35% too narrow, by our tests."], "caution": "Some of these results are doubtful; see the notes after them.", "values": {"gap_slope_with_pressure_meV_per_GPa": null, "gap_slope_with_log_volume_eV": null, "least_direct_gap_slope_with_log_volume_eV": -5.68, "hydrostatic_bulk_modulus_GPa": 86.1}, "measured": ["The measured bulk modulus is 81 GPa, from the elastic constants (assessed by Minisini et al., arXiv:cond-mat/0505300, 2005).", "Crystals usually soften as they warm, so a modulus that is measured at room temperature tends to lie below the true one at 0 K.", "Measured: bulk modulus 81 GPa.", "Measured: bulk modulus 81 GPa (Voigt average of ultrasonic elastic constants)."], "structure": {"origin_choice": 2, "cell": {"a": 5.158, "c": 10.73}, "sites": [["Li", "4a", 0, 0.25, 0.125], ["Y", "4b", 0, 0.25, 0.625], ["F", "16f", 0.1638, 0.0305, 0.794]], "relaxed_in": "r²SCAN", "starting_structure": "a measured one from the Crystallography Open Database"}, "ground_state": {"method": "r²SCAN", "program": "dft", "energy_above_hull_meV_per_atom": 0, "band_gap_eV": 8.92, "magnetic_order": "none"}, "notes_on_the_results": {"notes": ["With 2% less and more volume (steps of 0.02 in ln V), and the shape and atoms relaxed, the pressure changes by +1.80 and −1.65 GPa, which is a bulk modulus of 86.1 GPa. Each 1% of volume changes a by 0.40% and c by 0.20%.", "The r²SCAN gap changes by +76 meV when squeezed and by −118 meV when stretched. Those make no single slope, as the bottom of the conduction bands moves to another k-point when squeezed. The squeezed side alone gives a dE/d ln V of −3.78 eV and the stretched side −5.89, and neither counts as a result.", "The least direct gap changes by +109 meV when squeezed and by −118 meV when stretched, so its dE/d ln V is −5.68 eV and its dE/dP is 65.9 meV per GPa.", "The remaining notes are on the crystal's structure and ground state.", "Learned potentials relaxed some other structures of this formula and put them higher, and DFT didn't calculate them, so one may still be lower."]}, "run_times": {"this_property": ["r²SCAN relaxation in a fixed cell, 5 runs (12 atoms, 245 k-points): from 5 s (1 step) to 9 s (3 steps) on 16 vCPUs, summing to 33 s.", "r²SCAN single point with band energies, 3 runs (12 atoms, 75 k-points): from 7 s (bands at 25 k-points) to 8 s (bands at 26 k-points) on 4 vCPUs (AMD EPYC), summing to 22 s.", "Together these used 10 vCPU-minutes."]}}